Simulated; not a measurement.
{"material": "amorphous Ta₀.₈Ti₀.₂O₂.₀₆N₀.₂₃ on 4H-SiC", "family": "amorphous insulators on GaN and silicon carbide", "design": {"channel": "4H-SiC", "host": "Ta", "guest": "Ti", "share": 0.2, "nitrogen": 0.1}, "what": "one periodic stack of amorphous Ta₀.₈Ti₀.₂O₂.₀₆N₀.₂₃ and 4H-SiC(0001), with two interfaces", "formula": "Ta24Ti6C120H24N8O72Si120", "method": "Quenched from the melt with the learned potential PET-MAD, and partly relaxed in r²SCAN with the channel's inner planes held. The barriers use this stack's line-up, HSE06 edges for the channel, and dielectric-dependent PBE0 edges for the vibrating glass. The channel is two mirrored halves, whose backs are capped with hydrogen and face each other across a gap.", "check_against_measurements": {"summary": "Barriers for holes were compared with 18 photoemission values from three groups, mostly of simple oxides on GaN. A change of insulator within one group's values was 0.63 eV off, against 1.03 eV for predicting no change, but among the metal oxides alone it was hardly better than predicting no change. Barriers for electrons failed the same check (1.6 eV off, no better than no change), and oxynitrides, the interface's own dipole and the other properties are unchecked.", "properties": {"barrier for holes": {"bar": "missed, with an error in a change of 0.63 eV, where 0.5 was allowed and predicting no change gives 1.03", "least_change_taken_as_resolved": "0.65 eV"}}, "failed": {"barrier for electrons": "an error in a change of 1.63 eV, against a bar of 0.50 and 1.60 for predicting no change"}}, "known_limit": "Against 12 measured cases on GaN and SiC, ten of this method's conduction edges were within about 0.8 eV, as often high as low. MgO's was about 3 eV too low, and that of an oxide of Al and Ti 1.5 eV too high. So a change in the barrier for electrons between insulators was no better than predicting none.", "caveats": ["By our own rule, a cell is partly crystallised if its cations' strongest Bragg peak is over half a perfect crystal's. Glassy ones have 0.15 to 0.4 of it, and some lie between.", "The hybrid's gaps of these glasses can miss those of real films by about 2 eV either way. Silica's is 9.9 eV against a measured 8.9 (Afanas'ev and Stesmans, 2000), and MgO's barriers on GaN are 2.3 eV for holes and 0.1 for electrons, against a measured 1.2 and 2.8 (Supardan and colleagues, 2019)."], "quench_ps": 13.8, "partly_crystallised": false, "strongest_bragg_peak_of_the_cations": 0.31, "barriers_ev": {"electrons": 0.023, "holes": 1.58}, "r2scan_gap_at_one_k_point_ev": 2.081, "largest_force_left_ev_angstrom": 0.089, "structure_from_learned_potential": {"lattice_angstrom": [[9.228, 5.328, 0.0], [-9.228, 5.328, 0.0], [0.0, 0.0, 45.666]], "sites_fractional": [["Si", 0.0057, 0.4993, 0.6005], ["Si", 0.1682, 0.8315, 0.6022], ["Si", 0.9984, 0.9951, 0.5997], ["Si", 0.1686, 0.3324, 0.601], ["Si", 0.3357, 0.6642, 0.5995], ["Si", 0.3379, 0.1687, 0.6012], ["Si", 0.4993, 0.4952, 0.5992], ["Si", 0.6695, 0.8312, 0.5982], ["Si", 0.5055, 0.9999, 0.6003], ["Si", 0.6668, 0.3303, 0.5998], ["Si", 0.8352, 0.6646, 0.5992], ["Si", 0.8336, 0.1628, 0.5992], ["C", 0.1698, 0.6676, 0.5867], ["C", 0.3356, 0.9993, 0.5882], ["C", 0.1684, 0.1649, 0.5877], ["C", 0.3328, 0.4972, 0.5855], ["C", 0.5017, 0.8321, 0.5862], ["C", 0.5015, 0.3307, 0.5855], ["C", 0.6677, 0.6636, 0.5857], ["C", 0.8346, 0.9979, 0.5851], ["C", 0.6685, 0.1655, 0.5856], ["C", 0.8362, 0.4974, 0.5873], ["C", 0.0034, 0.8311, 0.5862], ["C", 0.0016, 0.3309, 0.5868], ["Si", 0.1671, 0.6672, 0.5453], ["Si", 0.3335, 0.9998, 0.5458], ["Si", 0.1672, 0.1667, 0.5456], ["Si", 0.3328, 0.4993, 0.5448], ["Si", 0.5, 0.8332, 0.5449], ["Si", 0.4999, 0.3326, 0.5448], ["Si", 0.6668, 0.6661, 0.5447], ["Si", 0.8335, 0.9997, 0.5444], ["Si", 0.6667, 0.1664, 0.5448], ["Si", 0.8338, 0.4994, 0.5453], ["Si", 0.001, 0.833, 0.5451], ["Si", 0.0005, 0.3331, 0.5453], ["C", 0.1667, 0.5, 0.5313], ["C", 0.3333, 0.8333, 0.5313], ["C", 0.1667, 1.0, 0.5313], ["C", 0.3333, 0.3333, 0.5313], ["C", 0.5, 0.6667, 0.5313], ["C", 0.5, 0.1667, 0.5313], ["C", 0.6667, 0.5, 0.5313], ["C", 0.8333, 0.8333, 0.5313], ["C", 0.6667, 1.0, 0.5313], ["C", 0.8333, 0.3333, 0.5313], ["C", 0.0, 0.6667, 0.5313], ["C", 0.0, 0.1667, 0.5313], ["Si", 0.1667, 0.5, 0.4898], ["Si", 0.3333, 0.8333, 0.4898], ["Si", 0.1667, 1.0, 0.4898], ["Si", 0.3333, 0.3333, 0.4898], ["Si", 0.5, 0.6667, 0.4898], ["Si", 0.5, 0.1667, 0.4898], ["Si", 0.6667, 0.5, 0.4898], ["Si", 0.8333, 0.8333, 0.4898], ["Si", 0.6667, 1.0, 0.4898], ["Si", 0.8333, 0.3333, 0.4898], ["Si", 0.0, 0.6667, 0.4898], ["Si", 0.0, 0.1667, 0.4898], ["C", 0.1667, 0.6667, 0.476], ["C", 0.3333, 0.0, 0.476], ["C", 0.1667, 0.1667, 0.476], ["C", 0.3333, 0.5, 0.476], ["C", 0.5, 0.8333, 0.476], ["C", 0.5, 0.3333, 0.476], ["C", 0.6667, 0.6667, 0.476], ["C", 0.8333, 0.0, 0.476], ["C", 0.6667, 0.1667, 0.476], ["C", 0.8333, 0.5, 0.476], ["C", 0.0, 0.8333, 0.476], ["C", 0.0, 0.3333, 0.476], ["Si", 0.1667, 0.6667, 0.4347], ["Si", 0.3333, 0.0, 0.4347], ["Si", 0.1667, 0.1667, 0.4347], ["Si", 0.3333, 0.5, 0.4347], ["Si", 0.5, 0.8333, 0.4347], ["Si", 0.5, 0.3333, 0.4347], ["Si", 0.6667, 0.6667, 0.4347], ["Si", 0.8333, 0.0, 0.4347], ["Si", 0.6667, 0.1667, 0.4347], ["Si", 0.8333, 0.5, 0.4347], ["Si", 0.0, 0.8333, 0.4347], ["Si", 0.0, 0.3333, 0.4347], ["C", 1.0, 0.5, 0.421], ["C", 0.1667, 0.8333, 0.421], ["C", 0.0, 0.0, 0.421], ["C", 0.1667, 0.3333, 0.421], ["C", 0.3333, 0.6667, 0.421], ["C", 0.3333, 0.1667, 0.421], ["C", 0.5, 0.5, 0.421], ["C", 0.6667, 0.8333, 0.421], ["C", 0.5, 1.0, 0.421], ["C", 0.6667, 0.3333, 0.421], ["C", 0.8333, 0.6667, 0.421], ["C", 0.8333, 0.1667, 0.421], ["Si", 1.0, 0.5, 0.3796], ["Si", 0.1667, 0.8333, 0.3796], ["Si", 0.0, 0.0, 0.3796], ["Si", 0.1667, 0.3333, 0.3796], ["Si", 0.3333, 0.6667, 0.3796], ["Si", 0.3333, 0.1667, 0.3796], ["Si", 0.5, 0.5, 0.3796], ["Si", 0.6667, 0.8333, 0.3796], ["Si", 0.5, 1.0, 0.3796], ["Si", 0.6667, 0.3333, 0.3796], ["Si", 0.8333, 0.6667, 0.3796], ["Si", 0.8333, 0.1667, 0.3796], ["C", 0.1667, 0.6667, 0.3657], ["C", 0.3333, 0.0, 0.3657], ["C", 0.1667, 0.1667, 0.3657], ["C", 0.3333, 0.5, 0.3657], ["C", 0.5, 0.8333, 0.3657], ["C", 0.5, 0.3333, 0.3657], ["C", 0.6667, 0.6667, 0.3657], ["C", 0.8333, 0.0, 0.3657], ["C", 0.6667, 0.1667, 0.3657], ["C", 0.8333, 0.5, 0.3657], ["C", 0.0, 0.8333, 0.3657], ["C", 0.0, 0.3333, 0.3657], ["H", 0.1667, 0.6667, 0.3423], ["H", 0.3333, 0.0, 0.3423], ["H", 0.1667, 0.1667, 0.3423], ["H", 0.3333, 0.5, 0.3423], ["H", 0.5, 0.8333, 0.3423], ["H", 0.5, 0.3333, 0.3423], ["H", 0.6667, 0.6667, 0.3423], ["H", 0.8333, 0.0, 0.3423], ["H", 0.6667, 0.1667, 0.3423], ["H", 0.8333, 0.5, 0.3423], ["H", 0.0, 0.8333, 0.3423], ["H", 0.0, 0.3333, 0.3423], ["Si", 0.0023, 0.5073, 1.0], ["Si", 0.1663, 0.836, 0.9999], ["Si", 0.9992, 0.0074, 0.0004], ["Si", 0.1672, 0.3389, 0.0012], ["Si", 0.332, 0.6721, 0.9996], ["Si", 0.3355, 0.1723, 0.0003], ["Si", 0.5003, 0.5017, 0.0005], ["Si", 0.6698, 0.8408, 0.9996], ["Si", 0.504, 0.0081, 0.9989], ["Si", 0.6656, 0.3367, 0.0005], ["Si", 0.8329, 0.6729, 0.9985], ["Si", 0.8327, 0.1714, 0.0008], ["C", 0.1675, 0.6713, 0.0146], ["C", 0.3342, 0.0036, 0.0128], ["C", 0.1681, 0.1716, 0.0137], ["C", 0.3345, 0.5057, 0.0134], ["C", 0.5007, 0.8381, 0.0124], ["C", 0.5008, 0.3367, 0.0148], ["C", 0.6669, 0.6714, 0.0129], ["C", 0.8334, 0.0054, 0.0147], ["C", 0.6678, 0.172, 0.0144], ["C", 0.8333, 0.5055, 0.0127], ["C", 0.9997, 0.8383, 0.0128], ["C", 0.9999, 0.3382, 0.0136], ["Si", 0.1669, 0.6674, 0.0553], ["Si", 0.3337, 0.0005, 0.0547], ["Si", 0.1669, 0.1674, 0.0552], ["Si", 0.3336, 0.5012, 0.0551], ["Si", 0.5001, 0.8343, 0.0545], ["Si", 0.5002, 0.3337, 0.0555], ["Si", 0.667, 0.6676, 0.0547], ["Si", 0.8331, 0.0008, 0.0554], ["Si", 0.6667, 0.1674, 0.0553], ["Si", 0.8333, 0.5012, 0.0547], ["Si", 0.9997, 0.8338, 0.0547], ["Si", 0.9998, 0.3341, 0.0552], ["C", 0.1667, 0.5, 0.0688], ["C", 0.3333, 0.8333, 0.0688], ["C", 0.1667, 1.0, 0.0688], ["C", 0.3333, 0.3333, 0.0688], ["C", 0.5, 0.6667, 0.0688], ["C", 0.5, 0.1667, 0.0688], ["C", 0.6667, 0.5, 0.0688], ["C", 0.8333, 0.8333, 0.0688], ["C", 0.6667, 1.0, 0.0688], ["C", 0.8333, 0.3333, 0.0688], ["C", 0.0, 0.6667, 0.0688], ["C", 0.0, 0.1667, 0.0688], ["Si", 0.1667, 0.5, 0.1103], ["Si", 0.3333, 0.8333, 0.1103], ["Si", 0.1667, 1.0, 0.1103], ["Si", 0.3333, 0.3333, 0.1103], ["Si", 0.5, 0.6667, 0.1103], ["Si", 0.5, 0.1667, 0.1103], ["Si", 0.6667, 0.5, 0.1103], ["Si", 0.8333, 0.8333, 0.1103], ["Si", 0.6667, 1.0, 0.1103], ["Si", 0.8333, 0.3333, 0.1103], ["Si", 0.0, 0.6667, 0.1103], ["Si", 0.0, 0.1667, 0.1103], ["C", 0.1667, 0.6667, 0.1241], ["C", 0.3333, 0.0, 0.1241], ["C", 0.1667, 0.1667, 0.1241], ["C", 0.3333, 0.5, 0.1241], ["C", 0.5, 0.8333, 0.1241], ["C", 0.5, 0.3333, 0.1241], ["C", 0.6667, 0.6667, 0.1241], ["C", 0.8333, 0.0, 0.1241], ["C", 0.6667, 0.1667, 0.1241], ["C", 0.8333, 0.5, 0.1241], ["C", 0.0, 0.8333, 0.1241], ["C", 0.0, 0.3333, 0.1241], ["Si", 0.1667, 0.6667, 0.1654], ["Si", 0.3333, 0.0, 0.1654], ["Si", 0.1667, 0.1667, 0.1654], ["Si", 0.3333, 0.5, 0.1654], ["Si", 0.5, 0.8333, 0.1654], ["Si", 0.5, 0.3333, 0.1654], ["Si", 0.6667, 0.6667, 0.1654], ["Si", 0.8333, 0.0, 0.1654], ["Si", 0.6667, 0.1667, 0.1654], ["Si", 0.8333, 0.5, 0.1654], ["Si", 0.0, 0.8333, 0.1654], ["Si", 0.0, 0.3333, 0.1654], ["C", 1.0, 0.5, 0.1791], ["C", 0.1667, 0.8333, 0.1791], ["C", 0.0, 0.0, 0.1791], ["C", 0.1667, 0.3333, 0.1791], ["C", 0.3333, 0.6667, 0.1791], ["C", 0.3333, 0.1667, 0.1791], ["C", 0.5, 0.5, 0.1791], ["C", 0.6667, 0.8333, 0.1791], ["C", 0.5, 1.0, 0.1791], ["C", 0.6667, 0.3333, 0.1791], ["C", 0.8333, 0.6667, 0.1791], ["C", 0.8333, 0.1667, 0.1791], ["Si", 1.0, 0.5, 0.2205], ["Si", 0.1667, 0.8333, 0.2205], ["Si", 0.0, 0.0, 0.2205], ["Si", 0.1667, 0.3333, 0.2205], ["Si", 0.3333, 0.6667, 0.2205], ["Si", 0.3333, 0.1667, 0.2205], ["Si", 0.5, 0.5, 0.2205], ["Si", 0.6667, 0.8333, 0.2205], ["Si", 0.5, 1.0, 0.2205], ["Si", 0.6667, 0.3333, 0.2205], ["Si", 0.8333, 0.6667, 0.2205], ["Si", 0.8333, 0.1667, 0.2205], ["C", 0.1667, 0.6667, 0.2344], ["C", 0.3333, 0.0, 0.2344], ["C", 0.1667, 0.1667, 0.2344], ["C", 0.3333, 0.5, 0.2344], ["C", 0.5, 0.8333, 0.2344], ["C", 0.5, 0.3333, 0.2344], ["C", 0.6667, 0.6667, 0.2344], ["C", 0.8333, 0.0, 0.2344], ["C", 0.6667, 0.1667, 0.2344], ["C", 0.8333, 0.5, 0.2344], ["C", 0.0, 0.8333, 0.2344], ["C", 0.0, 0.3333, 0.2344], ["H", 0.1667, 0.6667, 0.2578], ["H", 0.3333, 0.0, 0.2578], ["H", 0.1667, 0.1667, 0.2578], ["H", 0.3333, 0.5, 0.2578], ["H", 0.5, 0.8333, 0.2578], ["H", 0.5, 0.3333, 0.2578], ["H", 0.6667, 0.6667, 0.2578], ["H", 0.8333, 0.0, 0.2578], ["H", 0.6667, 0.1667, 0.2578], ["H", 0.8333, 0.5, 0.2578], ["H", 0.0, 0.8333, 0.2578], ["H", 0.0, 0.3333, 0.2578], ["O", 0.0159, 0.487, 0.7872], ["N", 0.0131, 0.8593, 0.6893], ["Ta", 0.784, 0.3668, 0.7807], ["Ta", 0.0119, 0.0218, 0.7151], ["O", 0.0253, 0.3891, 0.6886], ["Ta", 0.4304, 0.7824, 0.8168], ["O", 0.1669, 0.3479, 0.9651], ["O", 0.8161, 0.4811, 0.8638], ["O", 0.3322, 0.7132, 0.7773], ["O", 0.304, 0.8754, 0.8216], ["O", 0.8306, 0.9795, 0.6811], ["Ti", 0.3061, 0.3212, 0.6668], ["O", 0.9429, 0.314, 0.8613], ["O", 0.8195, 0.1434, 0.6346], ["O", 0.5587, 0.4633, 0.8362], ["O", 0.9724, 0.6401, 0.9149], ["O", 0.5254, 0.0091, 0.6362], ["N", 0.4913, 0.3317, 0.6895], ["O", 0.5421, 0.8348, 0.681], ["Ta", 0.7568, 0.5814, 0.839], ["O", 0.2854, 0.3291, 0.8551], ["O", 0.6985, 0.0388, 0.9167], ["O", 0.6448, 0.4969, 0.9183], ["O", 0.3233, 0.0456, 0.8598], ["O", 0.8247, 0.1686, 0.9645], ["Ta", 0.6825, 0.016, 0.6636], ["O", 0.0338, 0.5059, 0.6358], ["Ta", 0.1918, 0.5043, 0.7836], ["Ta", 0.477, 0.3354, 0.9373], ["Ti", 0.3991, 0.4884, 0.8295], ["O", 0.6538, 0.3272, 0.9643], ["O", 0.3474, 0.1902, 0.9647], ["N", 0.543, 0.5967, 0.7383], ["Ta", 0.8162, 0.6695, 0.9205], ["O", 0.018, 0.5251, 0.9646], ["O", 0.8504, 0.7832, 0.828], ["O", 0.8505, 0.8693, 0.9137], ["Ta", 0.8532, 0.8164, 0.6622], ["Ta", 0.4678, 0.0868, 0.8198], ["O", 0.1692, 0.8301, 0.6386], ["O", 0.1747, 0.3393, 0.6372], ["O", 0.1132, 0.0488, 0.7504], ["Ti", 0.3153, 0.7456, 0.7327], ["O", 0.0986, 0.6631, 0.8637], ["Ta", 0.2077, 0.1375, 0.843], ["Ta", 0.6634, 0.1774, 0.9353], ["O", 0.3295, 0.3421, 0.9147], ["N", 0.4885, 0.4928, 0.6359], ["Ta", 0.1592, 0.3473, 0.9248], ["O", 0.3414, 0.6586, 0.6355], ["Ta", 0.9596, 0.4624, 0.8855], ["O", 0.7865, 0.9986, 0.8514], ["O", 0.8236, 0.3379, 0.914], ["O", 0.5094, 0.8459, 0.7337], ["Ta", 0.5343, 0.4197, 0.7302], ["Ta", 0.8373, 0.006, 0.9382], ["Ta", 0.1901, 0.848, 0.6813], ["O", 0.1846, 0.5406, 0.7388], ["Ti", 0.7888, 0.1658, 0.8403], ["N", 0.138, 0.5049, 0.9113], ["Ta", 0.1682, 0.6763, 0.9394], ["O", 0.315, 0.6742, 0.9634], ["O", 0.8074, 0.5228, 0.804], ["O", 0.5178, 0.1996, 0.9168], ["O", 0.8382, 0.6746, 0.6349], ["O", 0.692, 0.8628, 0.964], ["O", 0.8292, 0.6813, 0.9623], ["N", 0.6741, 0.6861, 0.6839], ["O", 0.6702, 0.8299, 0.6345], ["O", 0.6525, 0.3178, 0.6354], ["O", 0.6536, 0.1518, 0.6843], ["Ta", 0.6395, 0.7766, 0.7198], ["O", 0.2688, 0.8251, 0.9094], ["O", 0.7683, 0.6884, 0.8774], ["O", 0.218, 0.6832, 0.6865], ["O", 0.3784, 0.2795, 0.751], ["O", 0.5634, 0.9743, 0.8066], ["O", 0.827, 0.2374, 0.8042], ["O", 0.527, 0.0326, 0.9636], ["O", 0.3285, 0.4132, 0.794], ["O", 0.0872, 0.147, 0.8129], ["O", 0.116, 0.3117, 0.7634], ["O", 0.9992, 0.1742, 0.9158], ["O", 0.8284, 0.8712, 0.7344], ["Ta", 0.2677, 0.8369, 0.868], ["Ti", 0.1647, 0.5114, 0.6631], ["N", 0.3191, 0.1414, 0.8073], ["O", 0.4187, 0.8012, 0.8604], ["O", 0.8546, 0.3366, 0.743], ["O", 0.6169, 0.1647, 0.8486], ["O", 0.0519, 0.9951, 0.8661], ["Ta", 0.5181, 0.2027, 0.6657], ["Ta", 0.2186, 0.1972, 0.7787], ["Ta", 0.4964, 0.6379, 0.6606], ["O", 0.2365, 0.8522, 0.7258], ["O", 0.3538, 0.1853, 0.6375], ["O", 0.4976, 0.4841, 0.9652], ["O", 0.6899, 0.43, 0.7498], ["N", 0.3294, 0.4927, 0.6826], ["Ta", 0.0155, 0.3436, 0.7283], ["O", 0.1623, 0.8203, 0.9642], ["O", 0.5892, 0.2264, 0.7909], ["O", 0.2603, 0.5641, 0.8242], ["Ti", 0.8581, 0.8822, 0.8611], ["O", 0.5367, 0.6878, 0.8237], ["O", 0.9779, 0.9735, 0.6346], ["O", 0.165, 0.1739, 0.6913], ["O", 0.3554, 0.0239, 0.6807], ["O", 0.9868, 0.0218, 0.9652], ["O", 0.9379, 0.1465, 0.7236]]}, "structure_after_r2scan": {"lattice_angstrom": [[9.228, 5.328, 0.0], [-9.228, 5.328, 0.0], [0.0, 0.0, 45.666]], "sites_fractional": [["Si", 0.0039, 0.4977, 0.6004], ["Si", 0.1669, 0.8297, 0.6021], ["Si", 0.9971, 0.993, 0.5998], ["Si", 0.1667, 0.3309, 0.6008], ["Si", 0.3339, 0.6622, 0.5996], ["Si", 0.3365, 0.1672, 0.601], ["Si", 0.4984, 0.4942, 0.5991], ["Si", 0.6683, 0.8299, 0.5981], ["Si", 0.5041, 0.9981, 0.6001], ["Si", 0.6653, 0.3287, 0.5999], ["Si", 0.8337, 0.6629, 0.599], ["Si", 0.8324, 0.1614, 0.5992], ["C", 0.1686, 0.666, 0.5868], ["C", 0.3345, 0.998, 0.5884], ["C", 0.167, 0.1634, 0.5879], ["C", 0.3316, 0.4958, 0.5856], ["C", 0.5003, 0.8304, 0.5863], ["C", 0.5005, 0.3298, 0.5857], ["C", 0.6668, 0.6627, 0.5856], ["C", 0.8339, 0.9969, 0.5852], ["C", 0.6675, 0.1644, 0.5857], ["C", 0.8347, 0.4959, 0.5874], ["C", 0.0023, 0.8295, 0.5862], ["C", 0.0002, 0.3297, 0.5868], ["Si", 0.1669, 0.6668, 0.5453], ["Si", 0.3333, 0.9996, 0.5458], ["Si", 0.1669, 0.1663, 0.5456], ["Si", 0.3325, 0.499, 0.5449], ["Si", 0.4998, 0.8328, 0.5449], ["Si", 0.4998, 0.3324, 0.5448], ["Si", 0.6665, 0.6659, 0.5447], ["Si", 0.8334, 0.9994, 0.5445], ["Si", 0.6666, 0.1662, 0.5448], ["Si", 0.8336, 0.499, 0.5453], ["Si", 0.0008, 0.8326, 0.5451], ["Si", 0.0002, 0.3327, 0.5452], ["C", 0.1667, 0.5, 0.5313], ["C", 0.3333, 0.8333, 0.5313], ["C", 0.1667, 1.0, 0.5313], ["C", 0.3333, 0.3333, 0.5313], ["C", 0.5, 0.6667, 0.5313], ["C", 0.5, 0.1667, 0.5313], ["C", 0.6667, 0.5, 0.5313], ["C", 0.8333, 0.8333, 0.5313], ["C", 0.6667, 1.0, 0.5313], ["C", 0.8333, 0.3333, 0.5313], ["C", 0.0, 0.6667, 0.5313], ["C", 0.0, 0.1667, 0.5313], ["Si", 0.1667, 0.5, 0.4898], ["Si", 0.3333, 0.8333, 0.4898], ["Si", 0.1667, 1.0, 0.4898], ["Si", 0.3333, 0.3333, 0.4898], ["Si", 0.5, 0.6667, 0.4898], ["Si", 0.5, 0.1667, 0.4898], ["Si", 0.6667, 0.5, 0.4898], ["Si", 0.8333, 0.8333, 0.4898], ["Si", 0.6667, 1.0, 0.4898], ["Si", 0.8333, 0.3333, 0.4898], ["Si", 0.0, 0.6667, 0.4898], ["Si", 0.0, 0.1667, 0.4898], ["C", 0.1667, 0.6667, 0.476], ["C", 0.3333, 0.0, 0.476], ["C", 0.1667, 0.1667, 0.476], ["C", 0.3333, 0.5, 0.476], ["C", 0.5, 0.8333, 0.476], ["C", 0.5, 0.3333, 0.476], ["C", 0.6667, 0.6667, 0.476], ["C", 0.8333, 0.0, 0.476], ["C", 0.6667, 0.1667, 0.476], ["C", 0.8333, 0.5, 0.476], ["C", 0.0, 0.8333, 0.476], ["C", 0.0, 0.3333, 0.476], ["Si", 0.1667, 0.6667, 0.4347], ["Si", 0.3333, 0.0, 0.4347], ["Si", 0.1667, 0.1667, 0.4347], ["Si", 0.3333, 0.5, 0.4347], ["Si", 0.5, 0.8333, 0.4347], ["Si", 0.5, 0.3333, 0.4347], ["Si", 0.6667, 0.6667, 0.4347], ["Si", 0.8333, 0.0, 0.4347], ["Si", 0.6667, 0.1667, 0.4347], ["Si", 0.8333, 0.5, 0.4347], ["Si", 0.0, 0.8333, 0.4347], ["Si", 0.0, 0.3333, 0.4347], ["C", 1.0, 0.5, 0.421], ["C", 0.1667, 0.8333, 0.421], ["C", 0.0, 0.0, 0.421], ["C", 0.1667, 0.3333, 0.421], ["C", 0.3333, 0.6667, 0.421], ["C", 0.3333, 0.1667, 0.421], ["C", 0.5, 0.5, 0.421], ["C", 0.6667, 0.8333, 0.421], ["C", 0.5, 1.0, 0.421], ["C", 0.6667, 0.3333, 0.421], ["C", 0.8333, 0.6667, 0.421], ["C", 0.8333, 0.1667, 0.421], ["Si", 1.0, 0.5, 0.3796], ["Si", 0.1667, 0.8333, 0.3796], ["Si", 0.0, 0.0, 0.3796], ["Si", 0.1667, 0.3333, 0.3796], ["Si", 0.3333, 0.6667, 0.3796], ["Si", 0.3333, 0.1667, 0.3796], ["Si", 0.5, 0.5, 0.3796], ["Si", 0.6667, 0.8333, 0.3796], ["Si", 0.5, 1.0, 0.3796], ["Si", 0.6667, 0.3333, 0.3796], ["Si", 0.8333, 0.6667, 0.3796], ["Si", 0.8333, 0.1667, 0.3796], ["C", 0.1667, 0.6667, 0.3657], ["C", 0.3333, 0.0, 0.3657], ["C", 0.1667, 0.1667, 0.3657], ["C", 0.3333, 0.5, 0.3657], ["C", 0.5, 0.8333, 0.3657], ["C", 0.5, 0.3333, 0.3657], ["C", 0.6667, 0.6667, 0.3657], ["C", 0.8333, 0.0, 0.3657], ["C", 0.6667, 0.1667, 0.3657], ["C", 0.8333, 0.5, 0.3657], ["C", 0.0, 0.8333, 0.3657], ["C", 0.0, 0.3333, 0.3657], ["H", 0.1667, 0.6667, 0.3423], ["H", 0.3333, 0.0, 0.3423], ["H", 0.1667, 0.1667, 0.3423], ["H", 0.3333, 0.5, 0.3423], ["H", 0.5, 0.8333, 0.3423], ["H", 0.5, 0.3333, 0.3423], ["H", 0.6667, 0.6667, 0.3423], ["H", 0.8333, 0.0, 0.3423], ["H", 0.6667, 0.1667, 0.3423], ["H", 0.8333, 0.5, 0.3423], ["H", 0.0, 0.8333, 0.3423], ["H", 0.0, 0.3333, 0.3423], ["Si", 0.0002, 0.5047, 0.0002], ["Si", 0.1643, 0.8338, 1.0], ["Si", 0.9974, 0.0052, 0.0004], ["Si", 0.1652, 0.3365, 0.001], ["Si", 0.3304, 0.6696, 0.9998], ["Si", 0.3331, 0.1699, 0.0006], ["Si", 0.4987, 0.4994, 0.0006], ["Si", 0.6678, 0.8382, 0.9999], ["Si", 0.5016, 0.0052, 0.9993], ["Si", 0.6635, 0.334, 0.0007], ["Si", 0.8309, 0.6702, 0.999], ["Si", 0.8308, 0.169, 0.0009], ["C", 0.166, 0.6693, 0.0147], ["C", 0.3322, 0.0015, 0.0129], ["C", 0.1662, 0.1697, 0.0137], ["C", 0.3329, 0.5035, 0.0132], ["C", 0.499, 0.8357, 0.0126], ["C", 0.4992, 0.3346, 0.0149], ["C", 0.6651, 0.6691, 0.0131], ["C", 0.8318, 0.0033, 0.0148], ["C", 0.6662, 0.1697, 0.0145], ["C", 0.8316, 0.5031, 0.0128], ["C", 0.9983, 0.8365, 0.0128], ["C", 0.9984, 0.3361, 0.0136], ["Si", 0.1667, 0.6671, 0.0554], ["Si", 0.3332, 1.0, 0.0547], ["Si", 0.1665, 0.167, 0.0552], ["Si", 0.3333, 0.5008, 0.055], ["Si", 0.4997, 0.8336, 0.0546], ["Si", 0.4999, 0.3333, 0.0555], ["Si", 0.6665, 0.6671, 0.0548], ["Si", 0.8328, 0.0004, 0.0555], ["Si", 0.6664, 0.167, 0.0554], ["Si", 0.8329, 0.5006, 0.0547], ["Si", 0.9995, 0.8336, 0.0547], ["Si", 0.9995, 0.3336, 0.0551], ["C", 0.1667, 0.5, 0.0688], ["C", 0.3333, 0.8333, 0.0688], ["C", 0.1667, 1.0, 0.0688], ["C", 0.3333, 0.3333, 0.0688], ["C", 0.5, 0.6667, 0.0688], ["C", 0.5, 0.1667, 0.0688], ["C", 0.6667, 0.5, 0.0688], ["C", 0.8333, 0.8333, 0.0688], ["C", 0.6667, 1.0, 0.0688], ["C", 0.8333, 0.3333, 0.0688], ["C", 0.0, 0.6667, 0.0688], ["C", 0.0, 0.1667, 0.0688], ["Si", 0.1667, 0.5, 0.1103], ["Si", 0.3333, 0.8333, 0.1103], ["Si", 0.1667, 1.0, 0.1103], ["Si", 0.3333, 0.3333, 0.1103], ["Si", 0.5, 0.6667, 0.1103], ["Si", 0.5, 0.1667, 0.1103], ["Si", 0.6667, 0.5, 0.1103], ["Si", 0.8333, 0.8333, 0.1103], ["Si", 0.6667, 1.0, 0.1103], ["Si", 0.8333, 0.3333, 0.1103], ["Si", 0.0, 0.6667, 0.1103], ["Si", 0.0, 0.1667, 0.1103], ["C", 0.1667, 0.6667, 0.1241], ["C", 0.3333, 0.0, 0.1241], ["C", 0.1667, 0.1667, 0.1241], ["C", 0.3333, 0.5, 0.1241], ["C", 0.5, 0.8333, 0.1241], ["C", 0.5, 0.3333, 0.1241], ["C", 0.6667, 0.6667, 0.1241], ["C", 0.8333, 0.0, 0.1241], ["C", 0.6667, 0.1667, 0.1241], ["C", 0.8333, 0.5, 0.1241], ["C", 0.0, 0.8333, 0.1241], ["C", 0.0, 0.3333, 0.1241], ["Si", 0.1667, 0.6667, 0.1654], ["Si", 0.3333, 0.0, 0.1654], ["Si", 0.1667, 0.1667, 0.1654], ["Si", 0.3333, 0.5, 0.1654], ["Si", 0.5, 0.8333, 0.1654], ["Si", 0.5, 0.3333, 0.1654], ["Si", 0.6667, 0.6667, 0.1654], ["Si", 0.8333, 0.0, 0.1654], ["Si", 0.6667, 0.1667, 0.1654], ["Si", 0.8333, 0.5, 0.1654], ["Si", 0.0, 0.8333, 0.1654], ["Si", 0.0, 0.3333, 0.1654], ["C", 1.0, 0.5, 0.1791], ["C", 0.1667, 0.8333, 0.1791], ["C", 0.0, 0.0, 0.1791], ["C", 0.1667, 0.3333, 0.1791], ["C", 0.3333, 0.6667, 0.1791], ["C", 0.3333, 0.1667, 0.1791], ["C", 0.5, 0.5, 0.1791], ["C", 0.6667, 0.8333, 0.1791], ["C", 0.5, 1.0, 0.1791], ["C", 0.6667, 0.3333, 0.1791], ["C", 0.8333, 0.6667, 0.1791], ["C", 0.8333, 0.1667, 0.1791], ["Si", 1.0, 0.5, 0.2205], ["Si", 0.1667, 0.8333, 0.2205], ["Si", 0.0, 0.0, 0.2205], ["Si", 0.1667, 0.3333, 0.2205], ["Si", 0.3333, 0.6667, 0.2205], ["Si", 0.3333, 0.1667, 0.2205], ["Si", 0.5, 0.5, 0.2205], ["Si", 0.6667, 0.8333, 0.2205], ["Si", 0.5, 1.0, 0.2205], ["Si", 0.6667, 0.3333, 0.2205], ["Si", 0.8333, 0.6667, 0.2205], ["Si", 0.8333, 0.1667, 0.2205], ["C", 0.1667, 0.6667, 0.2344], ["C", 0.3333, 0.0, 0.2344], ["C", 0.1667, 0.1667, 0.2344], ["C", 0.3333, 0.5, 0.2344], ["C", 0.5, 0.8333, 0.2344], ["C", 0.5, 0.3333, 0.2344], ["C", 0.6667, 0.6667, 0.2344], ["C", 0.8333, 0.0, 0.2344], ["C", 0.6667, 0.1667, 0.2344], ["C", 0.8333, 0.5, 0.2344], ["C", 0.0, 0.8333, 0.2344], ["C", 0.0, 0.3333, 0.2344], ["H", 0.1667, 0.6667, 0.2578], ["H", 0.3333, 0.0, 0.2578], ["H", 0.1667, 0.1667, 0.2578], ["H", 0.3333, 0.5, 0.2578], ["H", 0.5, 0.8333, 0.2578], ["H", 0.5, 0.3333, 0.2578], ["H", 0.6667, 0.6667, 0.2578], ["H", 0.8333, 0.0, 0.2578], ["H", 0.6667, 0.1667, 0.2578], ["H", 0.8333, 0.5, 0.2578], ["H", 0.0, 0.8333, 0.2578], ["H", 0.0, 0.3333, 0.2578], ["O", 0.9939, 0.4686, 0.7879], ["N", 0.0064, 0.8507, 0.6891], ["Ta", 0.7638, 0.3464, 0.7809], ["Ta", 0.0045, 0.013, 0.7142], ["O", 0.0185, 0.3786, 0.6888], ["Ta", 0.4132, 0.764, 0.8168], ["O", 0.1625, 0.3428, 0.9649], ["O", 0.8025, 0.4719, 0.8655], ["O", 0.3152, 0.6931, 0.7778], ["O", 0.2879, 0.8587, 0.8218], ["O", 0.8309, 0.9759, 0.6805], ["Ti", 0.3026, 0.3145, 0.6669], ["O", 0.9286, 0.3038, 0.8617], ["O", 0.8181, 0.1419, 0.6347], ["O", 0.5307, 0.4392, 0.8397], ["O", 0.9679, 0.6352, 0.9154], ["O", 0.5227, 0.0045, 0.6362], ["N", 0.4841, 0.3226, 0.6894], ["O", 0.5416, 0.8314, 0.6814], ["Ta", 0.7297, 0.5591, 0.8406], ["O", 0.2525, 0.3065, 0.8563], ["O", 0.6932, 0.0328, 0.9169], ["O", 0.6428, 0.4895, 0.919], ["O", 0.3108, 0.0326, 0.8595], ["O", 0.8207, 0.1637, 0.9645], ["Ta", 0.6812, 0.012, 0.6631], ["O", 0.0283, 0.502, 0.6359], ["Ta", 0.1703, 0.4859, 0.7845], ["Ta", 0.4729, 0.33, 0.9376], ["Ti", 0.3728, 0.4674, 0.8313], ["O", 0.6492, 0.321, 0.9646], ["O", 0.3428, 0.1855, 0.9648], ["N", 0.5325, 0.5867, 0.7392], ["Ta", 0.8118, 0.664, 0.9213], ["O", 0.0133, 0.5202, 0.9648], ["O", 0.8218, 0.7587, 0.8274], ["O", 0.8447, 0.8619, 0.9145], ["Ta", 0.849, 0.8112, 0.6617], ["Ta", 0.451, 0.0693, 0.82], ["O", 0.1652, 0.8246, 0.6386], ["O", 0.1701, 0.3372, 0.6374], ["O", 0.1022, 0.0351, 0.7501], ["Ti", 0.2977, 0.728, 0.7323], ["O", 0.086, 0.6503, 0.8639], ["Ta", 0.1879, 0.1179, 0.843], ["Ta", 0.6568, 0.1698, 0.9359], ["O", 0.3292, 0.341, 0.9147], ["N", 0.4852, 0.4908, 0.636], ["Ta", 0.1554, 0.3399, 0.9247], ["O", 0.3373, 0.6544, 0.6358], ["Ta", 0.9501, 0.4534, 0.8862], ["O", 0.7722, 0.9854, 0.8519], ["O", 0.8179, 0.3318, 0.9152], ["O", 0.4906, 0.8258, 0.7333], ["Ta", 0.5231, 0.4104, 0.7303], ["Ta", 0.8332, 0.0007, 0.9384], ["Ta", 0.1846, 0.8395, 0.681], ["O", 0.1649, 0.5236, 0.7398], ["Ti", 0.7746, 0.1529, 0.8413], ["N", 0.1316, 0.4977, 0.9114], ["Ta", 0.1643, 0.6704, 0.9399], ["O", 0.3126, 0.6705, 0.9634], ["O", 0.7764, 0.4927, 0.806], ["O", 0.5123, 0.1928, 0.9171], ["O", 0.8325, 0.6686, 0.6348], ["O", 0.6881, 0.8581, 0.9642], ["O", 0.826, 0.6759, 0.9627], ["N", 0.6686, 0.6787, 0.6841], ["O", 0.6683, 0.8275, 0.6346], ["O", 0.6484, 0.3144, 0.6356], ["O", 0.6511, 0.1468, 0.6841], ["Ta", 0.63, 0.7652, 0.72], ["O", 0.2639, 0.8161, 0.9095], ["O", 0.751, 0.6771, 0.878], ["O", 0.2099, 0.672, 0.6868], ["O", 0.3626, 0.2747, 0.751], ["O", 0.5456, 0.9548, 0.8067], ["O", 0.8086, 0.2172, 0.8049], ["O", 0.5217, 0.0257, 0.964], ["O", 0.3071, 0.3962, 0.7953], ["O", 0.0686, 0.1238, 0.8126], ["O", 0.0976, 0.2949, 0.764], ["O", 0.9953, 0.1666, 0.9156], ["O", 0.8181, 0.8617, 0.7341], ["Ta", 0.255, 0.8239, 0.8683], ["Ti", 0.1552, 0.499, 0.6625], ["N", 0.3056, 0.1295, 0.8076], ["O", 0.4034, 0.7849, 0.8604], ["O", 0.8345, 0.3163, 0.7432], ["O", 0.6004, 0.1498, 0.8484], ["O", 0.0351, 0.9652, 0.8649], ["Ta", 0.5139, 0.1953, 0.6654], ["Ta", 0.2034, 0.1825, 0.7785], ["Ta", 0.4897, 0.6318, 0.6606], ["O", 0.2247, 0.8398, 0.7256], ["O", 0.3507, 0.1823, 0.6376], ["O", 0.4958, 0.4803, 0.9652], ["O", 0.6755, 0.4175, 0.7503], ["N", 0.3263, 0.486, 0.6831], ["Ta", 0.9985, 0.3288, 0.7284], ["O", 0.159, 0.8164, 0.9642], ["O", 0.5698, 0.2022, 0.7897], ["O", 0.2393, 0.5469, 0.8251], ["Ti", 0.8401, 0.8632, 0.8598], ["O", 0.5149, 0.665, 0.8245], ["O", 0.9764, 0.969, 0.6347], ["O", 0.1584, 0.1676, 0.6917], ["O", 0.3496, 0.0157, 0.6807], ["O", 0.9842, 0.0185, 0.9651], ["O", 0.925, 0.1336, 0.7236]]}, "definitions": "The barrier for holes is the channel's valence edge less the insulator's, and that for electrons is the insulator's conduction edge less the channel's. By our own rule, the glass's valence edge passes over one filled level for every 20 anions, which in oxides usually puts it 0.2 to 0.7 eV under the highest, and with nitrogen can put it further. Its conduction edge passes over up to as many empty levels that are spread over fewer than ten atoms.", "run_times": ["r²SCAN and HSE06 on the channel's crystal (8 atoms): 8 s on 16 vCPUs (Intel Xeon).", "melt, quench and vibrations of the glass with PET-MAD, 6 runs (99 atoms): 1,449 to 2,530 s each on 4 vCPUs (AMD EPYC, Intel Xeon).", "r²SCAN relaxation of the glass in the DFT code, 6 runs (99 atoms): 272 to 1,160 s each on 16 vCPUs (AMD EPYC, Intel Xeon).", "levels of the glass in the DFT code, once with HSE06 and twice with dielectric-dependent PBE0, 6 runs (99 atoms): 320 to 517 s each on 16 vCPUs (AMD EPYC, Intel Xeon).", "melt and quench of the insulator on the channel with PET-MAD, 10 runs (278 atoms): 776 to 1,939 s each on 16 vCPUs (AMD EPYC, Intel Xeon).", "r²SCAN relaxation of the stack in the DFT code, 10 runs (374 atoms): 213 to 686 s each on 16 vCPUs (AMD EPYC, Intel Xeon)."]}